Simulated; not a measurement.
{"formula": "SnGe2As3", "space_group": "C2/m", "property": "relaxed structure and formation energy", "method": {"name": "r²SCAN+rVV10", "program": "dft", "known_error": "On layered crystals in our tests, it missed measured formation enthalpies by 0.08 eV per atom and volumes by 1.9% on average. Its competing phases and elements may have used any of our builds. Put on one zero, their energies agreed within 0.13 meV per atom in nine of ten, but about one magnetic run in fifty ended in another state."}, "notes": ["The values with spin–orbit coupling rest on a further run, with no atom moved. All the others leave it out.", "The hull is built from a list of measured and predicted phases of these elements, in the same method. Most of those were relaxed by a learned potential and then loosely by DFT, which in a few left the potential's cell as it was.", "A label such as Ge1 counts that element's sites, in the structure's order.", "Our list of phases has no other structure of this formula, so none was compared."], "caution": "Some of these results are doubtful; see the notes after them.", "values": {"formation_energy_eV_per_atom": -0.039, "energy_above_hull_meV_per_atom": 30, "cohesive_energy_eV_per_atom": 3.5, "band_gap_eV": 0.25, "gap_is_direct": true, "least_direct_gap_eV": 0.25, "density_g_per_cm3": 5.38, "volume_Å3_per_atom": 25.13, "magnetic_order": "none", "formation_energy_with_spin_orbit_eV_per_atom": -0.038, "band_gap_with_spin_orbit_eV": 0.25, "least_direct_gap_with_spin_orbit_eV": 0.25, "dimensions_of_bonding": 2, "is_polar": false, "nearest_neighbours_Å": {"Ge–As": 2.46, "Ge–Ge": 2.46, "Sn–As": 2.61}, "neighbours": {"Sn": "3 As (2 at 2.61 and 1 at 2.63 Å) and 1 Ge at 2.64 Å [SnAs₃Ge tetrahedron, angles 96 to 121°]", "Ge1": "3 As (1 at 2.46 and 2 at 2.48 Å) and 1 Sn at 2.64 Å [GeAs₃, with angles of 102 and 108°]", "Ge2": "1 Ge at 2.46 Å and 3 As at 2.49 Å [GeAs₃, with angles of 102 and 116°]", "As1": "2 Ge at 2.49 Å and 1 Sn at 2.63 Å", "As2": "1 Ge at 2.46 Å and 2 Sn at 2.61 Å", "As3": "3 Ge (2 at 2.48 and 1 at 2.49 Å)"}, "shortest_distances_of_other_pairs_Å": {"Sn–Sn": 3.87}, "lowest_mixture_of_other_formulas": [{"formula": "GeAs", "space_group": "C2/m", "share_of_atoms": 0.667, "formation_energy_eV_per_atom": -0.056, "structure_is_from": "the Materials Project"}, {"formula": "SnAs", "space_group": "I4mm", "share_of_atoms": 0.333, "formation_energy_eV_per_atom": -0.094, "structure_is_by_analogy": true}], "energy_above_that_mixture_meV_per_atom": 30}, "structure": {"cell": {"a": 16.447, "b": 3.865, "c": 9.736, "beta": 103.03}, "sites": [["Sn", "4i", 0.2476, 0, 0.2867], ["Ge", "4i", 0.1251, 0, 0.4213], ["Ge", "4i", 0.4326, 0, 0.9137], ["As", "4i", 0.15, 0, 0.0319], ["As", "4i", 0.1432, 0, 0.6786], ["As", "4i", 0.4645, 0, 0.6754]], "relaxed_in": "r²SCAN+rVV10", "before_relaxation": {"source": "a calculated one, made by putting other elements into a structure from the Materials Project or the Crystallography Open Database and relaxing it with the learned potential PET-OMat", "space_group": "C2/m", "cell": {"a": 18.067, "b": 3.9, "c": 10.526, "beta": 109.58}, "sites": [["Sn", "4i", 0.2419, 0, 0.2965], ["Ge", "4i", 0.1295, 0, 0.4107], ["Ge", "4i", 0.4341, 0, 0.9101], ["As", "4i", 0.1415, 0, 0.0444], ["As", "4i", 0.1538, 0, 0.6575], ["As", "4i", 0.4584, 0, 0.6882]]}}, "notes_on_the_results": {"notes": ["DFT reaches this structure both by itself and after a learned potential has taken the relaxation's first steps. No distortion of lower symmetry was looked for, except any that an order of spins or orbitals brings, so the crystal may be unstable against one.", "With a gap as narrow as this crystal's, r²SCAN+rVV10 can put the wrong valley lowest, as it does in Ge.", "Through its 3 As, Sn shares corners with 2 Sn (Sn–As–Sn 96°) and 4 Ge. Through its 3 As, each Ge shares corners with 2 Sn and 4 Ge (Ge–As–Ge 97 to 102°).", "The strongest bonds, judged by their lengths, form layers, and the shortest contact between those is As–As at 3.42 Å.", "The formation energy is relative to grey Sn, diamond Ge and grey As.", "No moments survive from a start with parallel spins.", "The band gap is direct, at the zone-boundary point k = (1, 0, −0.5). Here k is in the reciprocal axes of the conventional cell.", "Spin–orbit coupling changes the gap by at most a third, and on average narrows the direct gaps by under a third of the least one, so the bands are taken not to be inverted by it.", "In r²SCAN+rVV10, a gap as narrow as this crystal's is often half the real one, or less."]}, "run_times": {"relaxation_and_ground_state": ["The learned potential PET-MAD, first guess at the structure, which DFT may not use (12 atoms): 19 s on 4 vCPUs (AMD EPYC).", "r²SCAN+rVV10 single point, 3 runs (12 atoms): from 17 s to 25 s (both of those: 36 k-points, spin-polarised) on 4 vCPUs (Intel Xeon), summing to 59 s.", "r²SCAN+rVV10 relaxation, 5 runs (12 atoms): from 18 s (24 k-points, 8 steps) to 1.7 min (36 k-points, 10 steps) on 4 vCPUs, summing to 3.6 min.", "r²SCAN+rVV10 single point with band energies, 3 runs (12 atoms, 96 k-points): from 16 s (bands at 5 k-points) to 28 s (bands at 140 k-points) on 4 vCPUs, summing to 60 s.", "r²SCAN+rVV10 single point with band energies (12 atoms, 96 k-points, bands at 9 k-points): 3 s on one H100 GPU.", "r²SCAN+rVV10+SOC single point with band energies, 2 runs (12 atoms, 60 k-points): 15 s (with a search for the band edges over many further k-points) and 18 s (bands at 12 k-points) on 16 vCPUs (Intel Xeon).", "Together these used 32 vCPU-minutes and 3 s of an H100."]}}